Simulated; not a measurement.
{"formula": "Li4Ni3Co3Sn2O16", "space_group": "Cm", "property": "electric field gradients and quadrupole couplings", "method": {"name": "r²SCAN+U (U = 2.4 eV on Ni and 2.3 eV on Co)", "program": "our DFT code", "known_error": "In our tests on 74 crystals, none a known magnet or with a U, 83 quadrupole couplings lay typically 10% from the measured ones, but small ones can be far off, and in four salts with nearly degenerate d orbitals Fe's Mössbauer splittings were mostly 1.6 to 3 times too large."}, "notes": ["The gradients are for atoms at rest. Vzz is the tensor's principal value of largest size. A coupling is the size of eQVzz/h, for the isotope's tabulated quadrupole moment Q (Stone, IAEA, INDC(NDS)-0833, 2021). A site's number counts its element's sites in the structure's order.", "Spin–orbit coupling is left out, which can move the gradients at and beside Sn. In our tests it moved some heavy elements' by next to nothing, and Bi's in Bi₂Se₃ by over half.", "The gradients are those of the magnetic state, whose order, uneven filling of the orbitals or slight distortion can give a site a gradient or an asymmetry that the structure's symmetry forbids. Where it makes a site's atoms differ, the largest is given. An NQR line leaves out the hyperfine field of that order, which would split it.", "The remaining notes are on the crystal's structure and ground state.", "In our tests on oxides, the gap in r²SCAN with a U missed measured ones by 0.5 eV on average, and was about as often too wide as too narrow.", "r²SCAN+U can choose the wrong magnetic order, or give one to a crystal that really has none."], "caution": "Some of these results are doubtful; see the notes after them.", "values": {"sites": {"Li1": {"Vzz_1e21_V_per_m2": -0.102, "asymmetry": 0.14, "isotope": "7Li", "quadrupole_coupling_size_MHz": 0.099, "highest_NQR_line_MHz": 0.049}, "Li2": {"Vzz_1e21_V_per_m2": -0.091, "asymmetry": 0.67, "isotope": "7Li", "quadrupole_coupling_size_MHz": 0.088, "highest_NQR_line_MHz": 0.047}, "Li3": {"Vzz_1e21_V_per_m2": 0.103, "asymmetry": 0.62, "isotope": "7Li", "quadrupole_coupling_size_MHz": 0.1, "highest_NQR_line_MHz": 0.053}, "Li4": {"Vzz_1e21_V_per_m2": -0.063, "asymmetry": 0.97, "isotope": "7Li", "quadrupole_coupling_size_MHz": 0.061, "highest_NQR_line_MHz": 0.035}, "Ni1": {"Vzz_1e21_V_per_m2": -0.49, "asymmetry": 0.01, "isotope": "61Ni", "quadrupole_coupling_size_MHz": 1.91, "highest_NQR_line_MHz": 0.957}, "Ni2": {"Vzz_1e21_V_per_m2": -6.67, "asymmetry": 0.23, "isotope": "61Ni", "quadrupole_coupling_size_MHz": 26.1, "highest_NQR_line_MHz": 13.2}, "Co1": {"Vzz_1e21_V_per_m2": -16.9, "asymmetry": 0.03, "Vzz_axis": "towards a neighbouring O", "isotope": "59Co", "quadrupole_coupling_size_MHz": 172, "highest_NQR_line_MHz": 36.8}, "Co2": {"Vzz_1e21_V_per_m2": 3.22, "asymmetry": 0.4, "Vzz_axis": "towards a neighbouring O", "isotope": "59Co", "quadrupole_coupling_size_MHz": 32.7, "highest_NQR_line_MHz": 6.89}, "Sn1": {"Vzz_1e21_V_per_m2": -4.67, "asymmetry": 0.43}, "Sn2": {"Vzz_1e21_V_per_m2": -5.45, "asymmetry": 0.15}, "O1": {"Vzz_1e21_V_per_m2": -6.56, "asymmetry": 0.27, "isotope": "17O", "quadrupole_coupling_size_MHz": 4.06, "highest_NQR_line_MHz": 1.2}, "O2": {"Vzz_1e21_V_per_m2": 7.26, "asymmetry": 0.98, "isotope": "17O", "quadrupole_coupling_size_MHz": 4.49, "highest_NQR_line_MHz": 1.19}, "O3": {"Vzz_1e21_V_per_m2": -10.2, "asymmetry": 0.4, "isotope": "17O", "quadrupole_coupling_size_MHz": 6.28, "highest_NQR_line_MHz": 1.83}, "O4": {"Vzz_1e21_V_per_m2": -3.05, "asymmetry": 0.63, "isotope": "17O", "quadrupole_coupling_size_MHz": 1.89, "highest_NQR_line_MHz": 0.531}, "O5": {"Vzz_1e21_V_per_m2": -7.73, "asymmetry": 0.12, "isotope": "17O", "quadrupole_coupling_size_MHz": 4.78, "highest_NQR_line_MHz": 1.43}, "O6": {"Vzz_1e21_V_per_m2": -5.92, "asymmetry": 0.28, "isotope": "17O", "quadrupole_coupling_size_MHz": 3.66, "highest_NQR_line_MHz": 1.08}, "O7": {"Vzz_1e21_V_per_m2": 6.56, "asymmetry": 0.53, "isotope": "17O", "quadrupole_coupling_size_MHz": 4.06, "highest_NQR_line_MHz": 1.16}, "O8": {"Vzz_1e21_V_per_m2": -10.4, "asymmetry": 0.32, "isotope": "17O", "quadrupole_coupling_size_MHz": 6.47, "highest_NQR_line_MHz": 1.9}, "O9": {"Vzz_1e21_V_per_m2": 8.94, "asymmetry": 0.86, "isotope": "17O", "quadrupole_coupling_size_MHz": 5.53, "highest_NQR_line_MHz": 1.5}, "O10": {"Vzz_1e21_V_per_m2": -8.3, "asymmetry": 0.94, "isotope": "17O", "quadrupole_coupling_size_MHz": 5.14, "highest_NQR_line_MHz": 1.37}, "O11": {"Vzz_1e21_V_per_m2": 8.76, "asymmetry": 0.65, "isotope": "17O", "quadrupole_coupling_size_MHz": 5.42, "highest_NQR_line_MHz": 1.52}, "O12": {"Vzz_1e21_V_per_m2": -11.7, "asymmetry": 0.48, "isotope": "17O", "quadrupole_coupling_size_MHz": 7.22, "highest_NQR_line_MHz": 2.08}}}, "structure": {"cell": {"a": 10.024, "b": 5.654, "c": 9.464, "beta": 91.47}, "sites": [["Li", "2a", 0, 0, 0], ["Li", "2a", -0.007, 0, 0.4995], ["Li", "2a", 0.3377, 0, 0.896], ["Li", "2a", 0.6534, 0, 0.404], ["Ni", "2a", 0.8272, 0, 0.7191], ["Ni", "4b", 0.4103, 0.2473, 0.2212], ["Co", "2a", 0.1643, 0, 0.219], ["Co", "4b", 0.0806, 0.2532, 0.7199], ["Sn", "2a", 0.319, 0, 0.499], ["Sn", "2a", 0.6692, 0, 0.9933], ["O", "2a", -0.001, 0, 0.3114], ["O", "2a", -0.005, 0, 0.8132], ["O", "2a", 0.1485, 0, 0.6079], ["O", "2a", 0.326, 0, 0.121], ["O", "2a", 0.4724, 0, 0.3442], ["O", "2a", 0.5163, 0, 0.839], ["O", "2a", 0.6636, 0, 0.619], ["O", "2a", 0.8455, 0, 0.1038], ["O", "4b", 0.0868, 0.2352, 0.1057], ["O", "4b", 0.2428, 0.2741, 0.8327], ["O", "4b", 0.2407, 0.2246, 0.3419], ["O", "4b", 0.4136, 0.2656, 0.6088]], "relaxed_in": "r²SCAN+U (U = 2.4 eV on Ni and 2.3 eV on Co)", "starting_structure": "a calculated one from the Materials Project"}, "ground_state": {"method": "r²SCAN+U", "program": "our DFT code", "energy_above_hull_meV_per_atom": 44, "magnetic_order": "ferromagnetic"}, "notes_on_the_results": {"notes": ["By Löwdin's projections, Co1's d orbitals hold 7.06 electrons, and dxy + dx²−y² − (dxz + dyz)/2 − dz² is −0.58, with z along the axis of Vzz; Co2's d orbitals hold 7.26 electrons, and dxy + dx²−y² − (dxz + dyz)/2 − dz² is +0.06, with z along the axis of Vzz. These counts move charge from anions to cations, so they compare only between sites with like neighbours, and to about 0.03 electron. A positive imbalance makes Vzz more positive, but uneven p orbitals, which aren't counted, often outweigh it.", "The gradient at Ni1 and Ni2 is less sure than the known error says. In our repeats of gradients over 0.3 × 10²¹ V/m² that passed our other checks, our DFT code's and VASP's sizes differed by over a quarter at 17 of 48 sites of Ni and 12 of 44 of Ir, against 4% of all others.", "Where the asymmetry is near 1, Vzz's sign and axis say little.", "The remaining notes are on the crystal's structure and ground state.", "The electrons with a U may settle in several states, and this is the lowest that a search found in this cell."]}, "run_times": {"this_property": ["Our DFT code, r²SCAN+U single point with electric field gradients (28 atoms, 160 k-points, spin-polarised): 2.7 min on 16 vCPUs (Intel Xeon).", "Our DFT code, r²SCAN+U single point (28 atoms, 160 k-points, spin-polarised): 2.5 min on 16 vCPUs (Intel Xeon).", "Together these used 84 vCPU-minutes."]}}